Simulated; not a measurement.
{"formula": "Sc8RhPd2", "space_group": "C2/m", "property": "relaxed structure and formation energy", "method": {"name": "r²SCAN", "program": "dft", "known_error": "On alloys and other crystals with few anions or none in our tests, it missed measured formation enthalpies by 0.05 eV per atom and volumes by 1.5% on average. Its competing phases and elements may have used any of our builds. Put on one zero, their energies agreed within 0.13 meV per atom in nine of ten, but about one magnetic run in fifty ended in another state."}, "notes": ["A learned potential took the relaxation's first steps, and DFT finished it. No distortion of lower symmetry was looked for, except any that an order of spins or orbitals brings, so the crystal may be unstable against one.", "The hull is built from a list of measured and predicted phases of these elements, in the same method. Most of those were relaxed by a learned potential and then loosely by DFT, which in a few left the potential's cell as it was.", "In our tests the cohesive energies of 22 transition metals missed by 0.4 eV per atom on average, and a compound carries its elements' errors in proportion.", "The states at the Fermi level are averaged over about 0.1 eV.", "A label such as Sc1 counts that element's sites, in the structure's order.", "The formation energy is relative to hcp Sc (ferromagnetic in r²SCAN, unlike the real metal; the moments lower that metal by about 40 meV per Sc atom), fcc Rh and fcc Pd (ferromagnetic in r²SCAN, unlike the real metal; the moments lower that metal by about 10 meV per Pd atom).", "Our list of phases has no other structure of this formula, so none was compared."], "values": {"formation_energy_eV_per_atom": -0.547, "energy_above_hull_meV_per_atom": 19, "cohesive_energy_eV_per_atom": 4.72, "band_gap_eV": 0.0, "states_at_fermi_level_per_eV_per_atom": 0.87, "unenhanced_sommerfeld_coefficient_mJ_per_K2_per_mol_of_atoms": 2.05, "density_g_per_cm3": 4.91, "volume_Å3_per_atom": 20.75, "magnetic_order": "none", "dimensions_of_bonding": 3, "is_polar": false, "nearest_neighbours_Å": {"Sc–Pd": 2.62, "Sc–Rh": 2.72}, "neighbours": {"Sc1": "1 Rh at 2.72 Å, 2 Pd at 2.95 Å and 10 Sc at 3.14 to 3.65 Å", "Sc2": "3 Pd (1 at 2.67 and 2 at 3.00 Å), 1 Rh at 2.72 Å and 9 Sc at 3.12 to 3.56 Å", "Sc3": "3 Pd (1 at 2.62 and 2 at 3.07 Å) and 10 Sc at 3.12 to 3.53 Å", "Sc4": "1 Pd at 2.69 Å, 2 Rh at 2.85 Å and 10 Sc at 3.11 to 3.65 Å", "Rh": "8 Sc (4 at 2.72 and 4 at 2.85 Å) [cube]", "Pd": "9 Sc at 2.62 to 3.07 Å"}, "lowest_mixture_of_other_formulas": [{"formula": "Sc2Pd", "space_group": "Fd-3m", "share_of_atoms": 0.545, "formation_energy_eV_per_atom": -0.662, "structure_is_from": "the Materials Project"}, {"formula": "Sc11Rh4", "space_group": "Fm-3m", "share_of_atoms": 0.341, "formation_energy_eV_per_atom": -0.601, "structure_is_by_analogy": true}, {"formula": "Sc", "share_of_atoms": 0.114}], "energy_above_that_mixture_meV_per_atom": 19}, "structure": {"cell": {"a": 15.891, "b": 4.777, "c": 6.373, "beta": 109.33}, "sites": [["Sc", "4i", 0.0964, 0, 0.4419], ["Sc", "4i", 0.1657, 0, 0.9642], ["Sc", "4i", 0.3042, 0, 0.7035], ["Sc", "4i", 0.4707, 0, 0.2096], ["Rh", "2a", 0, 0, 0], ["Pd", "4i", 0.3182, 0, 0.3049]], "relaxed_in": "r²SCAN", "before_relaxation": {"source": "a calculated one from the Alexandria database", "space_group": "C2/m", "cell": {"a": 15.917, "b": 4.769, "c": 6.392, "beta": 109.06}, "sites": [["Sc", "4i", 0.0957, 0, 0.4442], ["Sc", "4i", 0.1653, 0, 0.9639], ["Sc", "4i", 0.3042, 0, 0.7039], ["Sc", "4i", 0.4714, 0, 0.2113], ["Rh", "2a", 0, 0, 0], ["Pd", "4i", 0.3175, 0, 0.3029]]}}, "notes_on_the_results": {"notes": ["No lower state came from starting with parallel or opposed spins. The first, coarse run had moments, which died in the relaxation."]}, "run_times": {"relaxation_and_ground_state": ["The learned potential PET-MAD, first guess at the structure, which DFT may not use (11 atoms): 17 s on 4 vCPUs (AMD EPYC).", "r²SCAN single point, 4 runs (11 atoms): from 15 s (144 k-points, light settings) to 31 s (48 k-points, spin-polarised) on 4 vCPUs (AMD EPYC), summing to 84 s.", "r²SCAN single point, 18 runs: from 8 s (11 atoms, 144 k-points, spin-polarised, light settings) to 90 s (22 atoms, 96 k-points, spin-polarised, light settings) on 16 vCPUs (AMD EPYC), summing to 6.3 min.", "r²SCAN relaxation, 2 runs (11 atoms, 200 k-points, spin-polarised, 8 steps): 75 to 84 s each on 16 vCPUs (AMD EPYC).", "r²SCAN single point with band energies (11 atoms, 200 k-points, bands at 338 k-points): 20 s on 16 vCPUs (AMD EPYC).", "Together these used 2.6 vCPU-hours."]}}